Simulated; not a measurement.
{"formula": "Y2SiO5", "space_group": "C2/c", "property": "the electronic and static permittivities, Born charges and optical vibrations at Γ", "method": {"name": "the dielectric response, starting from the crystal as relaxed in r²SCAN+D4", "program": "our DFT code", "run_in": "r²SCAN+D4", "as_run": ["Our DFT code calculated the response to a field by perturbation theory in r²SCAN, and the vibrations at Γ from displacements in r²SCAN+D4, for the relaxed crystal."], "by_quantity": ["birefringence: r²SCAN, of the electrons alone, at long wavelengths; in size", "electronic permittivity: r²SCAN", "refractive index: r²SCAN, of the electrons alone, at long wavelengths"], "in_general": "Perturbation theory gives the electronic permittivity and, except in most magnets, the Born charges. Where it can't take the ground state's functional, another stands in. Harmonic vibrations give the ions' part. Against measurements, r²SCAN's electronic permittivity was typically 5% off (HSE06's 2%), at worst 31% high or 66% low, and the top frequency 3%. Across 120 crystals, r²SCAN's static permittivity was typically 4% off below 20, and 21% above. Our DFT code gives the electrons' response and force constants. A repeat uses VASP. Our own scripts take slopes where runs give only forces or Berry phases, impose symmetry and sum rules, find the modes, and apply Gonze and Lee's formulas."}, "notes": ["Our DFT code calculated the response to a field by perturbation theory in r²SCAN, and the vibrations at Γ from displacements in r²SCAN+D4, for the relaxed crystal."], "structure": {"cell": {"a": 14.404, "b": 6.711, "c": 10.389, "beta": 122.21}, "sites": [["Y", "8f", 0.0365, 0.2447, 0.4644], ["Y", "8f", 0.1411, 0.1257, 0.8343], ["Si", "8f", 0.1813, 0.4093, 0.3084], ["O", "8f", 0.0183, 0.0962, 0.8982], ["O", "8f", 0.0893, 0.501, 0.1432], ["O", "8f", 0.1185, 0.2117, 0.3192], ["O", "8f", 0.2037, 0.1457, 0.6745], ["O", "8f", 0.2, 0.4338, 0.9397]], "relaxed_in": "r²SCAN+D4", "starting_structure": "a measured one from the Crystallography Open Database"}, "values": {"electronic_permittivity": "3.31 (in r²SCAN)", "static_permittivity": 11.0, "refractive_index": "1.82 (in r²SCAN)", "birefringence": "0.028 (in r²SCAN)", "lowest_optical_vibration_at_Γ_in_cm⁻¹": 55, "highest_vibration_at_Γ_without_the_longitudinal_shift_in_cm⁻¹": 1000, "highest_vibration_at_Γ_with_the_longitudinal_shift_in_cm⁻¹": 1058}, "notes_on_the_results": {"notes": ["Electronic permittivity ε∞, with the ions held: 3.28 along b, and from 3.28 to 3.38 in the plane of a and c, with a mean of 3.31. Well below the gap and above the vibrations, the mean gives a refractive index of 1.820, and the birefringence is 0.028.", "Born charges in e, as means over directions, with their range over an element's sites: Y +3.70 to +3.74, Si +3.22, O −2.37 to −2.05.", "Static permittivity, with the ions free and the cell held: 11.0 along b, and from 10.1 to 11.9 in the plane of a and c, with a mean of 11.0. Of the 7.70 that the ions add to the mean, 0.67 comes from the vibration at 311 cm⁻¹ (kinetic energy 87% O and 12% Y) and 0.65 from that at 217 cm⁻¹ (71% O and 26% Y). The lowest vibration that adds 0.1 or more is at 55 cm⁻¹ (61% Y and 34% O), and adds 0.41. The polar vibrations' mean frequency, weighted by what each adds and taken over inverse squares, is 171 cm⁻¹.", "Optical vibrations at Γ, without the longitudinal shift, run from 55 to 1000 cm⁻¹, and number 93. The lowest one's kinetic energy is 61% Y and 34% O, and the highest one's 60% O and 40% Si. With the field that a long polar wave brings, the highest frequency in any direction is 1058 cm⁻¹."]}, "run_times": {"this_calculation": ["Our DFT code, r²SCAN+D4 finite-difference Γ-point phonons with their ground state (32 atoms, 30 k-points): 6.4 min on 16 vCPUs (AMD EPYC).", "Our DFT code, r²SCAN DFPT permittivity and Born charges with their ground state (32 atoms, 30 k-points): 2.7 min on 16 vCPUs (AMD EPYC).", "Together these used 2.4 vCPU-hours."]}}